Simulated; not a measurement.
{"formula": "Sn3O4", "space_group": "P2_1/c", "property": "a calculation that gave no result", "of": {"calculation": "a search for hops corrected by DFT", "settings": {"ion": "O", "by": "interstitial", "directions": 1}}, "method": {"name": "a search for hops corrected by DFT, for the crystal as relaxed in r²SCAN+rVV10", "program": "UPET 0.3.1, and the DFT code"}, "notes": ["The remaining notes are on the crystal's structure and ground state.", "The gap in r²SCAN+rVV10 is typically 20 to 30% too narrow, by our tests."], "structure": {"cell": {"a": 8.142, "b": 4.843, "c": 5.751, "beta": 94.85}, "sites": [["Sn", "2a", 0, 0, 0], ["Sn", "4e", 0.3263, 0.0018, 0.7091], ["O", "4e", 0.0965, 0.1975, 0.7245], ["O", "4e", 0.2313, 0.6802, 0.5028]], "relaxed_in": "r²SCAN+rVV10", "starting_structure": "a calculated one from the Materials Cloud three-dimensional crystals database, as copied in the data set Massive Atomic Diversity"}, "ground_state": {"method": "r²SCAN+rVV10", "program": "dft", "energy_above_hull_meV_per_atom": 25, "magnetic_order": "none"}, "notes_on_the_results": {"notes": ["No barrier is given for interstitial O, since DFT didn't settle the saddle in 10 steps from the learned potential's structure. The search ran in the learned potential PET-MAD, in a supercell of 56 atoms that repeats every 9.7 Å, with the crystal's lattice held. The interstitial is made by adding O²⁻, against a uniform background charge. As the potential relaxes it in this supercell, without DFT, the interstitial is at (0.49, 0.35, 0.14), with 1 Sn at 1.88 Å, 1 more Sn at 2.22 Å and 2 O at 2.61 to 2.92 Å. Energies are counted from the interstitial's lowest form, and the potential's values, in the same supercell, are in brackets. Those values, all of the potential's other figures below and the lengths of the hops come from structures that the potential relaxed and DFT didn't. The hop calculated in r²SCAN+rVV10 is one of 3.04 Å in the bc plane, with its saddle at 0.55 eV (0.79). DFT's steps broke off before they had settled the saddle at 0.55 eV, so that energy is only the last step's, and is no result. The potential's own energies, on structures that it relaxed and DFT didn't, give 0.79 eV in this supercell. Taken as they stand, DFT's give a path along c at 0.55 eV. That figure comes from a run that broke down, so it is no result. In the supercell the potential has 0.79 eV for the saddle that limits its own easiest path, and on the same structures, with no atom moved, a second potential, PET-OMat, has 0.56 eV."]}, "run_times": {"this_calculation": ["The learned potential PET-MAD, relaxations and nudged elastic bands for an interstitial's hops, then single points of the smaller cell in PET-OMat (57 atoms, at least 3 paths, minima and saddles relaxed again with 281 atoms): 3.3 min on 16 vCPUs (Intel Xeon).", "The learned potential PET-MAD, finite-difference Hessian to precondition DFT's steps, 2 runs (57 atoms): 47 to 48 s each on 4 vCPUs (AMD EPYC).", "r²SCAN+rVV10 single point, 20 runs (57 atoms, 1 k-point, charged cell): 17 to 23 s each on 4 vCPUs (AMD EPYC), summing to 6.5 min.", "Together these used 85 vCPU-minutes."]}}